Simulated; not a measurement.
{"formula": "BaCa(CO3)2", "space_group": "P2_1/m", "property": "point defect", "of": {"defect": "interstitial Ca"}, "method": {"name": "r²SCAN supercell at one k-point, searched from several starting structures in PBEsol, relaxed in VASP, given its energies by single points in our DFT code, corrected for its size, and set against HSE06's band edges", "program": "VASP 6.6.1 for the supercells' structures, with our DFT code for their energies, our DFT code for the band edges and the permittivity, and pydefect 0.10.1 for the correction", "known_error": "This sort of defect wasn't checked systematically, but donors' levels deeper than 0.1 eV were 0.4 eV from measured ones on average, and anion vacancies' 0.6 eV; formation energies were 0.5 eV off for Schottky and Frenkel pairs, nearly all in halides, and a like calculation of neutral oxygen vacancies was 0.8 eV off. All those tests but the oxygen vacancies' had VASP's energies for the supercells, and not our DFT code's. The cells weren't relaxed again in our DFT code, which would usually change the energies only slightly. A capture's relaxation and emission peak are more sensitive to that."}, "notes": ["Charges from +2 to 0 were calculated, in a supercell of 80 atoms whose images lie 10.3 Å apart. There, at one mean-value k-point, away from Γ, VASP relaxed seven defect structures with PBEsol, and then, with r²SCAN, the best at each charge that the defect held. A relaxation stops, often at its first step in the second functional, once it is predicted to gain under 4 meV more in the first or 8 meV in the second, and that gain is counted. One that runs out of steps may have up to 50 meV left. The size correction (after Kumagai and Oba) uses a static permittivity of 7.4 to 9.6 by axis.", "Only its likeliest places were calculated, so a lower one may have been missed. Only the nearest neighbours are listed, so longer bonds may be left out. HSE06 often makes so wide a gap too narrow, by a few tenths of an eV or, in the widest, by over 2 eV, so levels may lie further from one edge or both than is given, and one just inside the true gap may be missed. The edges' error also passes into the formation energies of charged states, and of those with a shallow or localised carrier.", "The remaining notes are on the crystal's structure and ground state.", "The gap in r²SCAN is typically 20 to 30% too narrow, by our tests."], "caution": "Some of these results are doubtful; see the notes after them.", "structure": {"cell": {"a": 6.541, "b": 5.249, "c": 8.094, "beta": 106.21}, "sites": [["Ba", "2e", 0.2102, 0.25, 0.3518], ["Ca", "2e", 0.3038, 0.25, 0.8767], ["C", "2e", 0.7478, 0.25, 0.399], ["C", "2e", 0.7531, 0.25, 0.8854], ["O", "2e", 0.64, 0.25, 0.5085], ["O", "2e", 0.9374, 0.25, 0.8638], ["O", "4f", 0.1923, 0.5382, 0.6538], ["O", "4f", 0.3475, 0.5394, 0.1064]], "relaxed_in": "r²SCAN", "starting_structure": "a measured one from the Crystallography Open Database"}, "values": {"host_band_gap_eV": 6.72, "stable_charges": [2, 1, 0], "further_charges_may_be_stable": true, "transition_levels": [{"charges": "+2/+1", "above_valence_band_eV": 3.66, "below_conduction_band_eV": 3.06}, {"charges": "+1/0", "above_valence_band_eV": 4.13, "below_conduction_band_eV": 2.59}], "formation_energy_with_fermi_level_at_valence_band_top_eV": {"+2": -1.71, "+1": 1.95, "0": 6.08}, "formation_energy_with_fermi_level_in_mid_gap_eV": 5.01, "growth_for_these_energies": {"favours_the_defect": "most", "chemical_potentials_from_elements_at_0_K_eV": {"Ca": -3.56}, "in_equilibrium_with": ["elemental C", "solid BaCO₃ from the Materials Project", "solid CaO from the Materials Project"]}, "opposite_growth": {"chemical_potentials_from_elements_at_0_K_eV": {"Ca": -7.0}, "in_equilibrium_with": ["O₂ gas at 1000 K and 1 bar", "solid BaCO₃ from the Materials Project", "solid CO₂ from the Materials Project"], "adds_to_formation_energy_eV": 3.44}, "unpaired_electrons": {"+2": 0, "+1": 1, "0": 0}, "capture_of_a_carrier": {"charge_before": 1, "captures": "hole", "zero_phonon_line_eV": 3.66, "relaxation_energy_eV": null, "mean_phonon_energy_meV": null, "huang_rhys_factor": null, "classical_barrier_to_nonradiative_capture_eV": null, "emission_peak_if_radiative_eV": null, "emission_width_at_300_K_eV": null}}, "ground_state": {"method": "r²SCAN", "program": "our DFT code", "energy_above_hull_meV_per_atom": 0, "magnetic_order": "none"}, "notes_on_the_results": {"notes": ["Aligned by the mean electrostatic potential, HSE06's valence-band top lies 0.87 eV below r²SCAN's, and its conduction-band bottom 0.47 eV above r²SCAN's, whose gap is 5.38 eV with the supercell's settings. Unless it is said below, a deep level stays put while those edges move, so its depth changes by that edge's shift.", "The formation energies and levels are from single points in our DFT code with r²SCAN, at the same k-point, on the structures that VASP relaxed: the perfect cell's and the defect's at charges of +2, +1 and 0. The elements' energies are our DFT code's too, as the chemical potentials are. The structures, the spins, the orbitals that decide which states count and the relaxation that follows a capture are VASP's. So are r²SCAN's own gap and band edges above, and the energy by which the perfect crystal traps a carrier, which therefore compares only roughly with the energies here.", "At a charge of +2, it has 6 O at 2.17 to 2.29 Å and 2 C at 2.41 to 2.57 Å. At a charge of +1, with one unpaired electron and 55% of the atoms' spin on one C, it has 6 O at 2.19 to 2.34 Å and 1 C at 2.30 Å. At a charge of 0, it has 6 O at 2.17 to 2.26 Å and 1 C at 2.38 Å.", "From its element at 0 K, whatever else that would form, it costs 3.56 eV less.", "At a charge of +1 the defect can capture a hole from the valence-band top, which frees 3.66 eV. The energy that the atoms then give to phonons is too sensitive to the small forces that were left on the initial structure, so it isn't given, and nor is what follows from it. Any error in HSE06's gap passes into these energies. The hole is taken from its band's edge, though by this method it first traps itself in this crystal, by 0.83 eV, which would lower the zero-phonon line by as much.", "No run was made at a negative charge, since the search stops where PBEsol shows no level of the defect's own for more electrons, so such a state isn't ruled out.", "O₂ is taken as no richer than at 1000 K and 1 bar, and all else is at 0 K. With the Fermi level less than 0.86 eV above the valence-band top its energy is below zero, so it would form until it had pushed the Fermi level back."]}, "run_times": {"this_property": ["Our DFT code, r²SCAN single point, 5 runs: from 9 s (20 atoms, 36 k-points) to 81 s (81 atoms, 1 k-point, spin-polarised, charged cell) on 4 vCPUs, summing to 3.5 min.", "Our DFT code, HSE06 single point with band energies (20 atoms, 24 k-points, bands at 2 k-points): 53 s on 16 vCPUs (AMD EPYC).", "Our DFT code, r²SCAN single point with band energies (20 atoms, 72 k-points, bands at 4 k-points): 15 s on 4 vCPUs (AMD EPYC).", "Our DFT code, r²SCAN DFPT Γ-point phonons, permittivity and Born charges with their ground state (20 atoms, 36 k-points, further k-points of its own for the field's response): 36 s on 16 vCPUs (AMD EPYC).", "pydefect, finite-size charge corrections, 9 runs: 2 s each on 4 vCPUs, summing to 18 s.", "Its runs, timed or not, include those on the perfect crystal, and any on an element, but not those behind its hull of competing phases."]}}